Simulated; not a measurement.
{"formula": "LaPdAs", "space_group": "P6_3/mmc", "property": "phonon spectrum", "method": {"name": "harmonic phonons by finite displacements in r²SCAN", "program": "The DFT code for the forces and phonopy 4.13 for the interpolation, with our own scripts for the force constants and sums", "known_error": "In our tests on crystals that r²SCAN makes metals without moments, the entropy at 298 K was typically 2% from the measured one and at worst 13% too low (13 crystals), the highest optical frequency at Γ, without any longitudinal shift, typically 4% and at worst 14% (14), and the zone's boundary wasn't tested."}, "notes": ["The force constants are from frozen waves at 8 distinct wavevectors, on a superlattice that is at least 16 Å across.", "The electrons are smeared by 0.15 eV, which weakens any anomaly that comes from the Fermi surface.", "The sums over the modes are given whether or not the crystal survives to each temperature, and leave out anharmonicity, thermal expansion and the electrons' part.", "The k-points can move a metal's low modes far: in our tests a denser mesh raised one by half in one metal, and made a large imaginary one real in another.", "An instability that the Fermi surface causes between the calculated wavevectors could be missed, as could a weak one to a uniform strain.", "The Debye temperature is that of a Debye spectrum with the same mean frequency, and can lie far from the usual one, which rests on the sound waves.", "The dispersion's lines are in the reciprocal axes of the conventional cell, and run from Γ up to the wave that doubles the primitive cell. A point with * is interpolated, which is least sure for the lowest branches, and can make a real mode imaginary."], "caution": "Some of these results are doubtful; see the notes after them.", "structure": {"cell": {"a": 4.407, "c": 8.007}, "sites": [["La", "2a", 0, 0, 0], ["Pd", "2c", "1/3", "2/3", 0.25], ["As", "2d", "1/3", "2/3", 0.75]], "relaxed_in": "r²SCAN", "starting_structure": "a calculated one from the Materials Project"}, "values": {"has_imaginary_modes": false, "highest_frequency_cm-1": 229, "optical_frequencies_at_gamma_cm-1": [35, 62, 76, 76, 76, 76, 101, 101, 118, 125, 160, 196, 196, 200, 200], "frequencies_at_zone_boundary_cm-1": {"A": [43, 43, 43, 43, 56, 56, 83, 83, 96, 96, 96, 96, 163, 163, 199, 199, 199, 199], "M": [62, 65, 67, 78, 82, 87, 87, 92, 92, 105, 118, 122, 124, 131, 207, 207, 216, 218], "L": [72, 72, 75, 75, 87, 87, 87, 87, 103, 103, 115, 115, 126, 126, 207, 207, 218, 218]}, "dispersion_cm-1": {"(ζ, 0, 0)": {"ζ = 0": [0, 0, 0, 35, 62, 76, 76, 76, 76, 101, 101, 118, 125, 160, 196, 196, 200, 200], "ζ = 1/8*": [23, 24, 47, 51, 64, 75, 78, 79, 83, 101, 113, 116, 123, 152, 198, 200, 203, 204], "ζ = 1/4": [45, 46, 62, 70, 73, 82, 84, 93, 97, 100, 110, 121, 126, 135, 202, 208, 208, 211], "ζ = 3/8*": [61, 62, 64, 74, 78, 86, 88, 91, 101, 109, 117, 119, 123, 128, 204, 210, 214, 217], "ζ = 1/2": [62, 65, 67, 78, 82, 87, 87, 92, 92, 105, 118, 122, 124, 131, 207, 207, 216, 218]}, "(ζ, ζ, 0)": {"ζ = 0": [0, 0, 0, 35, 62, 76, 76, 76, 76, 101, 101, 118, 125, 160, 196, 196, 200, 200], "ζ = 1/6*": [51, 57, 67, 68, 77, 82, 88, 94, 104, 105, 108, 120, 126, 130, 200, 205, 213, 217], "ζ = 1/4": [68, 70, 71, 77, 81, 84, 93, 96, 103, 113, 118, 118, 123, 126, 197, 200, 222, 226], "ζ = 1/3*": [68, 68, 80, 83, 83, 85, 89, 104, 104, 113, 113, 113, 129, 129, 195, 195, 225, 229], "ζ = 1/2": [62, 65, 67, 78, 82, 87, 87, 92, 92, 105, 118, 122, 124, 131, 207, 207, 216, 218]}, "(0, 0, ζ)": {"ζ = 0": [0, 0, 0, 35, 62, 76, 76, 76, 76, 101, 101, 118, 125, 160, 196, 196, 200, 200], "ζ = 1/8*": [11, 11, 22, 39, 62, 69, 69, 82, 82, 101, 101, 120, 123, 163, 196, 196, 200, 200], "ζ = 1/4*": [22, 22, 39, 51, 61, 61, 62, 88, 88, 100, 100, 109, 136, 168, 197, 197, 200, 200], "ζ = 3/8*": [33, 33, 49, 52, 52, 60, 68, 92, 92, 97, 98, 98, 151, 168, 198, 198, 199, 199], "ζ = 1/2": [43, 43, 43, 43, 56, 56, 83, 83, 96, 96, 96, 96, 163, 163, 199, 199, 199, 199]}}, "density_of_states": {"bin_width_cm-1": 20, "percent_of_modes": [0, 1, 5, 20, 21, 19, 10, 1, 0, 3, 15, 4]}, "mean_frequency_cm-1": 118, "mean_frequency_by_element_cm-1": {"La": 98, "Pd": 106, "As": 151}, "debye_temperature_of_the_mean_frequency_K": 227, "widest_gap_cm-1": 26, "branch_groups": [{"branches": 14, "range_cm-1": [0, 169], "kinetic_energy_percent": {"La": 42, "Pd": 37, "As": 21}}, {"branches": 4, "range_cm-1": [195, 229], "kinetic_energy_percent": {"As": 78, "Pd": 19}}], "zero_point_energy_meV_per_atom": 22.0, "vibrational_free_energy_meV_per_atom": {"50 K": 21, "100 K": 15, "200 K": -11, "298 K": -49, "600 K": -210, "1000 K": -482}, "vibrational_entropy_J_per_K_mol_atoms": {"50 K": 6.3, "100 K": 17.2, "200 K": 32.2, "298 K": 41.7, "600 K": 58.9, "1000 K": 71.5}, "isochoric_heat_capacity_J_per_K_mol_atoms": {"50 K": 11.7, "100 K": 19.4, "200 K": 23.3, "298 K": 24.2, "600 K": 24.7, "1000 K": 24.9}, "isochoric_specific_heat_at_298_K_J_per_g_K": 0.226, "mean_on_site_force_constant_N_per_m": {"La": 85, "Pd": 84, "As": 118}, "rms_displacement_along_one_axis_at_298_K_Å": {"La": 0.087, "Pd": 0.1, "As": 0.095}, "rms_displacement_along_one_axis_at_0_K_Å": {"La": 0.037, "Pd": 0.042, "As": 0.043}, "rms_displacement_by_axis_at_298_K_Å": {"La": {"c": 0.083, "perpendicular to c": 0.089}, "Pd": {"c": 0.117, "perpendicular to c": 0.091}, "As": {"c": 0.119, "perpendicular to c": 0.08}}}, "ground_state": {"method": "r²SCAN", "program": "dft", "energy_above_hull_meV_per_atom": 0, "magnetic_order": "none"}, "notes_on_the_results": {"notes": ["The zone's boundary is listed only where a wave doubles the cell. The softest mode there has 45% of its kinetic energy on La, 34% on Pd and 21% on As, and moves the atoms mostly perpendicular to c.", "It's calculated as a metal, without LO–TO splitting, so if the real crystal has a gap, the top of each band of modes may be too low."]}, "run_times": {"this_property": ["r²SCAN single point (6 atoms, 864 k-points): 15 s on 4 vCPUs (AMD EPYC).", "r²SCAN single point, 27 runs: from 16 s (6 atoms, 864 k-points) to 2.7 min (24 atoms, 216 k-points) on 16 vCPUs (AMD EPYC), summing to 38 min.", "phonopy, phonon spectrum and thermal properties from given force constants (6 atoms): 2 s on 4 vCPUs (AMD EPYC).", "phonopy, phonon density of states from given force constants (6 atoms): 2 s on 4 vCPUs (AMD EPYC).", "phonopy, phonon dispersion from given force constants (6 atoms): 2 s on 4 vCPUs (AMD EPYC).", "Together these used 10 vCPU-hours."]}}